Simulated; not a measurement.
{"formula": "Mg11Mn2O13", "space_group": "Immm", "property": "band gap", "method": {"name": "HSE06, without phonons or spin–orbit coupling", "program": "dft", "known_error": "We have no test on such salts of divalent manganese, and in our tests on ten ionic halides without moments, to which it gave 4 to 6 eV, HSE06 was 1.1 to 2.6 eV narrower than the measured band gap."}, "notes": ["Whether the gap is direct is judged in the zone of the magnetic cell, which is twice as large as the crystal's primitive cell and folds its bands.", "Excitations within a partly filled d shell can absorb light far below this gap.", "The remaining notes are on the crystal's structure and ground state.", "r²SCAN+U can choose the wrong magnetic order, or give one to a crystal that really has none."], "structure": {"cell": {"a": 2.995, "b": 4.248, "c": 39.133}, "sites": [["Mg", "2a", 0, 0, 0], ["Mg", "4i", 0, 0, 0.0755], ["Mg", "4i", 0, 0, 0.2314], ["Mg", "4i", 0, 0, 0.3072], ["Mg", "4i", 0, 0, 0.3861], ["Mg", "4i", 0, 0, 0.4621], ["Mn", "4i", 0, 0, 0.1534], ["O", "2d", 0.5, 0, 0.5], ["O", "4j", 0.5, 0, 0.0377], ["O", "4j", 0.5, 0, 0.1123], ["O", "4j", 0.5, 0, 0.1946], ["O", "4j", 0.5, 0, 0.2695], ["O", "4j", 0.5, 0, 0.3467], ["O", "4j", 0.5, 0, 0.4239]], "relaxed_in": "r²SCAN+U (U = 1.7 eV on Mn)", "starting_structure": "a calculated one from the Materials Project"}, "values": {"band_gap_eV": 4.13, "gap_type": "indirect", "least_direct_gap_eV": 4.31, "sizes_of_the_largest_moments_within_atomic_spheres_μB": {"Mn": 4.16}}, "ground_state": {"method": "r²SCAN+U", "program": "dft", "energy_above_hull_meV_per_atom": 13, "band_gap_eV": 3.31, "magnetic_order": "antiferromagnetic"}, "run_times": {"this_property": ["HSE06 single point with band energies (52 atoms, 20 k-points, bands at 6 k-points, spin-polarised): 2.4 min on 32 vCPUs (AMD EPYC)."]}}